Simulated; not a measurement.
{"formula": "Ba2NpRuO6", "space_group": "Fm-3m", "property": "relaxed structure and formation energy", "method": {"name": "r²SCAN", "program": "dft", "known_error": "On compounds of Pa to Cm in our tests, with or without rVV10, it missed over 50 measured formation enthalpies by 0.07 to 0.08 eV per atom and 147 volumes by 2.2% on average."}, "notes": ["A learned potential took the relaxation's first steps, and DFT finished it. No distortion of lower symmetry was looked for, except any that an order of spins or orbitals brings, so the crystal may be unstable against one.", "The values with spin–orbit coupling rest on a further run, with no atom moved and the spins started along c. All the others leave it out. With Pa to Cm we haven't tested the coupling's effect on the formation energy against measurement, and it can differ much between functionals and between programs.", "The hull is built from a list of measured and predicted phases of these elements, in the same method. Most of those were relaxed by a learned potential and then loosely by DFT, which in a few left the potential's cell as it was.", "In our tests the cohesive energies of 22 transition metals missed by 0.4 eV per atom on average, and a compound carries its elements' errors in proportion.", "In our tests the cohesive energies of Th to Cm missed by up to 1 eV per atom.", "The formation energy is relative to bcc Ba, α-Np, hcp Ru and O₂ molecules.", "Our list of phases has no other structure of this formula, so none was compared.", "A partly filled 5f shell has several states in r²SCAN, and a calculation can end in one that is up to 0.1 eV per atom above the lowest, with another gap and another ranking of the magnetic orders.", "The moments on neptunium are the spins alone, without the orbital moment, which opposes the spin and is usually as large or larger. The real moments on neptunium, and their order, may be quite different, or they may vanish.", "Neptunium has no stable isotope, so this crystal is radioactive.", "With spin–orbit coupling a gap in r²SCAN is usually too narrow, so it needn't be nearer the real one than the gap without.", "The magnetic orders were compared without spin–orbit coupling, which is strong on Ru, and can change which is lowest.", "r²SCAN can choose the wrong magnetic order, or give one to a crystal that really has none."], "caution": "Some of these results are doubtful; see the notes after them.", "values": {"formation_energy_eV_per_atom": -2.765, "energy_above_hull_meV_per_atom": 34, "cohesive_energy_eV_per_atom": 5.94, "band_gap_eV": 0.1, "gap_is_direct": false, "least_direct_gap_eV": 0.12, "density_g_per_cm3": 8.15, "volume_Å3_per_atom": 14.44, "magnetic_order": "ferrimagnetic", "kind_of_order_is_decided_in_this_method": true, "net_moment_μB_per_formula_unit": 1.0, "formation_energy_with_spin_orbit_eV_per_atom": -2.791, "band_gap_with_spin_orbit_eV": 0.0, "dimensions_of_bonding": 3, "is_polar": false, "nearest_neighbours_Å": {"Ru–O": 2.06, "Np–O": 2.1, "Ba–O": 2.94}, "neighbours": {"Ba": "12 O at 2.94 Å [BaO₁₂ cuboctahedron]", "Np": "6 O at 2.10 Å [NpO₆ octahedron]", "Ru": "6 O at 2.06 Å [RuO₆ octahedron]", "O": "1 Ru at 2.06 Å, 1 Np at 2.10 Å and 4 Ba at 2.94 Å"}, "shortest_distances_of_other_pairs_Å": {"Ba–Np": 3.61, "Ba–Ru": 3.61}, "lowest_mixture_of_other_formulas": [{"formula": "Ba2NpO5", "space_group": "C2/c", "share_of_atoms": 0.4, "formation_energy_eV_per_atom": -3.254, "structure_is_from": "Alexandria"}, {"formula": "BaNpO4", "space_group": "Pbcm", "share_of_atoms": 0.3, "formation_energy_eV_per_atom": -3.286, "structure_is_from": "the Materials Project"}, {"formula": "BaRuO3", "space_group": "P6_3/mmc", "share_of_atoms": 0.25, "formation_energy_eV_per_atom": -2.047, "structure_is_from": "the Materials Project"}, {"formula": "Ru", "share_of_atoms": 0.05}], "energy_above_that_mixture_meV_per_atom": 34}, "structure": {"cell": {"a": 8.328}, "sites": [["Ba", "8c", 0.25, 0.25, 0.25], ["Np", "4a", 0, 0, 0], ["Ru", "4b", 0.5, 0.5, 0.5], ["O", "24e", 0.2524, 0, 0]], "relaxed_in": "r²SCAN", "before_relaxation": {"source": "a calculated one from the Alexandria database", "space_group": "Fm-3m", "cell": {"a": 8.405}, "sites": [["Ba", "8c", 0.25, 0.25, 0.25], ["Np", "4a", 0, 0, 0], ["Ru", "4b", 0.5, 0.5, 0.5], ["O", "24e", 0.253, 0, 0]]}}, "notes_on_the_results": {"notes": ["Through its 12 O, Ba shares faces with 6 Ba, 4 Np and 4 Ru, and corners with 12 Ba. Through its 6 O, Np shares faces with 8 Ba, and corners with 6 Ru. Through its 6 O, Ru shares faces with 8 Ba, and corners with 6 Np.", "The gap depends on the magnetic order: on the k-points of the final runs in r²SCAN, an order with opposed spins at +7.3 meV per Np has a gap about 0.4 eV wider than the given order's.", "The band gap is indirect, from X to a point near k = (0.5, 0.5, 0). Both edges of the gap belong to the majority spin. The least direct gap within one spin lies at X. r²SCAN puts the filled 5f levels of neptunium too high and the empty ones too low, so the real gap may be much wider than r²SCAN's, as it was by 1.5 to 2 eV in our tests of three dioxides. Here k is in the reciprocal axes of the conventional cell.", "With spin–orbit coupling any gap is at most 0.05 eV."]}, "run_times": {"relaxation_and_ground_state": ["The learned potential PET-OMat, first guess at the structure, which DFT may not use (10 atoms): 7 s on 4 vCPUs (Intel Xeon).", "r²SCAN single point, 12 runs: from 9 s (10 atoms, 5×5×5 k-mesh, light settings) to 41 s (20 atoms, 54 k-points, spin-polarised, light settings) on 4 vCPUs (Intel Xeon), summing to 4.7 min.", "r²SCAN single point, 7 runs (spin-polarised): from 17 s (20 atoms, 64 k-points, light settings) to 3.8 min (40 atoms, 64 k-points, light settings) on 16 vCPUs (Intel Xeon), summing to 11 min.", "r²SCAN relaxation (10 atoms, 5×5×5 k-mesh, spin-polarised, 5 steps): 51 s on 4 vCPUs (Intel Xeon).", "r²SCAN relaxation, 3 runs (spin-polarised, 5 steps): from 89 s (20 atoms, 64 k-points) to 3.0 min (40 atoms, 49 k-points) on 16 vCPUs (Intel Xeon), summing to 6.1 min.", "r²SCAN single point with band energies (10 atoms, 8×8×8 k-mesh, bands at 48 k-points, spin-polarised): 20 s on 16 vCPUs (Intel Xeon).", "r²SCAN single point with band energies, 3 runs (10 atoms, spin-polarised): from 26 s (5×5×5 k-mesh, bands at 11 k-points) to 47 s (8×8×8 k-mesh, bands at 26 k-points) on 4 vCPUs (Intel Xeon), summing to 2.0 min.", "r²SCAN+SOC single point with band energies (10 atoms, 5×5×5 k-mesh, bands at 11 k-points): 2.8 min on 4 vCPUs (Intel Xeon).", "Together these used 5.2 vCPU-hours."]}}